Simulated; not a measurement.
{"formula": "Ag2SO4", "space_group": "Fddd", "property": "relaxed structure and ground state", "method": {"name": "r²SCAN+D4", "program": "dft", "in_general": "The crystal is relaxed with density functional theory in a plane-wave PAW code, using r²SCAN+D4, with spin. That is r²SCAN, a meta-GGA functional, with the D4 correction for dispersion forces. DFT starts from a learned potential's guess (PET-MAD or PET-OMat) where that lies near the starting structure, and from the starting structure too where the guess goes far. A few collinear magnetic orders are tried wherever a moment survives, and the relaxation keeps the starting symmetry unless such an order lowers it. All this is at 0 K, for perfectly ordered crystals, without zero-point energy, spin–orbit coupling or a Hubbard U. D4 adds an attraction between pairs of atoms, whose strength goes by their elements, their numbers of neighbours and their estimated charges, and a term for triples. For many elements the pairs' strength can change abruptly with the number of neighbours, which put steps of up to 40 meV per atom in the energies of their measured crystals as we scaled the cells. Such steps turned up with Be, Na, Mg, K, Ca, Cr, Mn, Fe, Co, Ni, Rb, Sr, Tc, Ru, Pd, In, Sn, Cs, Ba, Eu, Re, Os, Tl and Pb, though seldom with some of them. Smaller ones, of up to about 7 meV per atom, also turned up with some of the other elements, most often Mo and W."}, "values": {"volume_Å3_per_atom": 13.47, "density_g_per_cm3": 5.49, "formation_energy_eV_per_atom": -1.014, "band_gap_eV": 1.7, "least_direct_gap_eV": 1.96, "magnetic_order": "none"}, "structure": {"origin_choice": 2, "cell": {"a": 5.535, "b": 10.863, "c": 12.548}, "sites": [["Ag", "16f", 0.125, 0.4265, 0.125], ["S", "8a", 0.125, 0.125, 0.125], ["O", "32h", 0.0275, 0.2949, 0.4436]], "relaxed_in": "r²SCAN+D4", "starting_structure": "a measured one from the Crystallography Open Database", "before_relaxation": {"space_group": "Fddd", "origin_choice": 2, "cell": {"a": 5.796, "b": 10.224, "c": 12.667}, "sites": [["Ag", "16f", 0.125, 0.4437, 0.125], ["S", "8a", 0.125, 0.125, 0.125], ["O", "32h", 0.0192, 0.2888, 0.4429]]}}, "measured": ["Measured at an unlisted temperature: a = 5.796 Å, b = 10.224 Å and c = 12.667 Å (Brese et al., Journal of Solid State Chemistry, 1990; COD 1509700). The relaxed volume is 0.5% larger. In the measured cell, the relaxed fractional coordinates put every atom within 0.18 Å of its measured place."], "notes_on_the_results": {"notes": ["Relaxed Ag₂SO₄: space group Fddd, 14 atoms in the primitive cell, 13.47 Å³ per atom, 5.49 g/cm³", "Neighbours: Ag has 6 O (2 at 2.36, 2 at 2.47 and 2 at 2.69 Å) and 2 Ag at 2.99 Å. S has 4 O at 1.49 Å. O has 1 S at 1.49 Å and 3 Ag (1 at 2.36, 1 at 2.47 and 1 at 2.69 Å).", "Formation energy: −1.014 eV per atom, from fcc Ag (space group Fm-3m), orthorhombic S₈ (space group Fddd) and O₂ molecules.", "Magnetism: no moments survive from a start with parallel spins.", "Band gap (r²SCAN+D4): 1.70 eV, indirect, from a point near k = (0, 0, 0.85) to Γ. The least direct gap is 1.96 eV, at Γ. Here k is in the reciprocal axes of the conventional cell."]}, "run_times": {"this_calculation": ["r²SCAN+D4 single point, 2 runs (14 atoms): 15 s (4×4×4 k-mesh, spin-polarised) and 15 s (240 k-points) on 4 vCPUs (Intel Xeon).", "r²SCAN+D4 relaxation (14 atoms, 4×4×4 k-mesh, 8 steps): 20 s on 4 vCPUs (Intel Xeon).", "r²SCAN+D4 single point with band energies, 3 runs (14 atoms, 4×4×4 k-mesh): from 11 s (bands at 7 k-points) to 18 s (bands at 77 k-points) on 4 vCPUs (Intel Xeon), summing to 43 s.", "Together these used 6.2 vCPU-minutes."]}}